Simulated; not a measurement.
{"film": "amorphous Ga–Zn oxide (Ga:Zn = 1:1)", "defect": "an oxygen vacancy", "method": "Plane-wave PAW DFT in VASP 6.6.1, with the potentials In_d, Ga_d_GW, Zn, O and H, at 450 eV, in a periodic amorphous cell of about 72 metal atoms, made self-consistent at the one k-point (¼, ¼, ¼). Each run begins with a rough one in PBEsol, which in a charged cell gives a BRMIX warning, as it starts from neutral atoms. Every run is a single point at a structure that r²SCAN relaxed in our DFT code, in a cell that a learned potential had quenched. A defect's structure is a minimum from a search about one site. It needn't be the lowest there, nor its charge the stable one. The cell has one defect for about 100 O, and a uniform background cancels any charge. Its O are matched to the perfect film's by the least movement, which also names any vacant site, and a distance from the defect is from the nearest of that site and its H. r²SCAN and LAK are meta-GGAs, and HSE06 is a screened hybrid. A shift is a core electron's binding energy, as XPS sees it, less its element's mean in the perfect cell. An initial-state shift has no hole, and is that of the depth of r²SCAN's 1s level, for the metals too. A shift with the hole comes from the cost in total energy of taking an electron from one atom's O 1s, In 3d, Ga 2p or Zn 2p shell and out of the cell, while the valence electrons relax, without spin, and the atoms and the other core electrons are held. That cost less the 1s level's depth is set against its mean over eight O, or two atoms of that metal, drawn at random from the perfect cell, and the difference is added to the initial-state shift. A defect's cell is aligned with the perfect one on the levels of the half of the atoms that lie furthest from the defect. The atoms described are any hydroxyl's O, the nearest metal to any H on metal and, where electrons are trapped, the nearby metal or pair of metals whose spheres gain most s electrons in r²SCAN. Beside an H, those must also match the metals that hold the electrons in our DFT code. If that leaves no O or no metal, the most changed one is added, which is that within 4 Å whose 1s level the defect moves most, up or down. In, Ga and Zn count as bonded to O within 2.65, 2.35 and 2.5 Å, and to H within 2.45, 2.2 and 2.25, and H to O within 1.3.", "film's_making": "The film is modelled by 8 cubic, periodic and stoichiometric cells of 162 atoms, with no surface and no hydrogen of their own. A learned potential cooled each from a melt, at 10 K/ps from 1,900 to 700 K, at no pressure. r²SCAN relaxed the cells to zero pressure, though a cube keeps a shear stress of about 1 GPa, and aged them: it put a vacancy (neutral, and +2) or a proton at each O, or a hydride beside each metal atom, relaxed, undid that and relaxed again, and kept any form that was over 0.04 eV lower with no O–O or metal–metal bond. A wider search can still find lower ones. A sputtered or ALD film isn't made so, and its structure may differ.", "known_errors": "An initial-state shift can have the wrong sign beside a defect: in our first 450 or so defects, r²SCAN's hole added 0.4 to 1.0 eV at a hydroxyl, and took 0.3 to 1.0 eV from a metal with trapped electrons, 0.2 ± 0.1 from a hydride's metal and 0.1 ± 0.2 from an O beside a vacancy. Beside a charged defect that was alone, with no free carriers, the shifts would be roughly 0.2 eV higher for each positive charge and lower for each negative one, which can be 100% of them, and that isn't added. The few drawn atoms leave the zero of the shifts with a hole unsure by about 0.04 eV, or 8% of a shift of 0.5 eV. In five defects' cells, a cutoff of 600 eV or four k-points moved r²SCAN's shifts by at most 0.01 eV, or 2% of their mean size. Between gases, such shifts were within about 5% of those of PySCF with all electrons, though each metal had only two or three gases. No larger cell was tried, and no second code has repeated a film.", "lab_check": "Against hydroxyls' measured O 1s shifts in eight crystalline hydroxides and oxyhydroxides, r²SCAN's were 14% (0.16 eV) off on average, mostly too small, which passes our bar of 25%. LAK's and HSE06's were 12% off. In amorphous InGaZnO₄, ZnGa₂O₄ and ZnAl₂O₄, seven separations of O 1s from a metal's line, less the same in that metal's own oxide, were 92% (0.23 eV) off in r²SCAN, which misses that bar, though the sources themselves scatter by 0.1 to 0.3 eV. The shifts of metal–metal bonds in GaSe and InSe had the right sign and were 33% too small, but are too few for a test. No shift at a vacancy or a hydride was checked.", "series": "XPS shifts: oxygen vacancies in amorphous Ga–Zn oxide (Ga:Zn = 1:1)", "cell": {"name": "cell 8, site 161", "atoms_with_no_defect": "Ga36 Zn36 O90", "side_Å": 12.65, "film's_density_g/cm³": 5.17}, "charge": "0", "metals_about_the_vacant_site_in_the_perfect_film": "Ga3", "atoms_within_4_Å_of_the_defect_or_described_below,_by_their_numbers_in_this_cell,_xyz_in_Å": "the vacant site: 0.00 0.00 0.00; Ga 10: 0.56 1.29 0.56; O 93: -1.13 0.57 0.97; Ga 11: 0.91 0.07 -1.65; Ga 3: -1.68 -1.10 0.45; O 110: -1.02 -2.34 -0.79; O 95: -0.56 -0.02 -2.87; O 154: 1.71 1.61 2.01; O 122: 0.41 3.09 -0.03; O 91: 1.68 -1.61 -2.12; Zn 60: -2.84 1.46 0.39; O 103: 3.23 -0.59 0.52; O 76: -3.31 -0.51 -0.19; O 87: 1.81 1.42 -2.63; Zn 63: 2.88 -2.02 -0.65; Zn 39: 0.81 2.95 -1.92; O 144: 0.34 -0.21 3.64; O 141: -2.29 -2.18 1.85; Zn 48: -1.71 1.47 -2.93; O 140: -2.80 2.06 -1.42; Zn 36: 0.61 -3.30 -1.68; Zn 38: 0.47 -2.03 3.23", "about_this_form": ["The perfect film here is a lower form of the cell, to which the search for this defect led, though the drawn atoms are the first form's.", "The film doesn't go back once this defect is undone, so its changes include a lasting rearrangement."], "atoms": [{"line": "O 1s of atom 87", "is": "the most changed O within 4 Å", "neighbours_(and_how_many_O_each_metal_has)": "Ga at 1.82 Å (4 O), Ga at 1.90 Å (3 O), Zn at 1.96 Å (4 O)", "from_the_defect_Å": 3.5, "in_the_perfect_film": "Ga at 1.84 Å (4 O), Ga at 1.86 Å (4 O), Zn at 1.95 Å (4 O)", "moved_from_there_Å": 0.68, "initial-state_shift_in_r²SCAN_eV": -0.24, "of_which_the_change_from_the_perfect_film_eV": -0.43, "shift_with_the_hole_eV": {"r²SCAN": -0.21, "LAK": -0.2, "HSE06": -0.24}}, {"line": "Ga 2p of atom 11", "is": "a metal with a share of the trapped electrons", "neighbours": "O at 1.90, 1.91 and 1.91 Å; nearest metal Ga at 2.54 Å", "from_the_defect_Å": 1.88, "in_the_perfect_film": "O at 1.84, 1.84, 1.85 and 1.86 Å; nearest metal Zn at 3.08 Å", "moved_from_there_Å": 0.24, "s_electrons_gained_in_r²SCAN": 0.12, "initial-state_shift_in_r²SCAN_eV": 0.01, "of_which_the_change_from_the_perfect_film_eV": -0.33, "shift_with_the_hole_eV": {"r²SCAN": -0.49, "LAK": -0.47, "HSE06": -0.54}}, {"line": "Ga 2p of atom 10", "is": "a metal with a share of the trapped electrons", "neighbours": "O at 1.87, 1.89 and 1.90 Å; nearest metal Ga at 2.54 Å", "from_the_defect_Å": 1.51, "in_the_perfect_film": "O at 1.83, 1.83, 1.86 and 1.94 Å; nearest metal Zn at 3.23 Å", "moved_from_there_Å": 0.75, "s_electrons_gained_in_r²SCAN": 0.07, "initial-state_shift_in_r²SCAN_eV": -0.12, "of_which_the_change_from_the_perfect_film_eV": -0.2, "shift_with_the_hole_eV": {"r²SCAN": -0.58, "LAK": -0.6, "HSE06": -0.63}}], "other_atoms_within_4_Å": {"columns": "the atom (and its neighbours), its distance from the defect in Å, its initial-state shift in r²SCAN, and the change in that from the perfect film, in eV", "rows": ["O 93 (Ga2Zn) 1.60 -0.16 -0.07", "Ga 3 (4 O) 2.06 0.26 -0.27", "O 110 (Ga2Zn) 2.68 0.35 0.17", "O 95 (Ga2Zn) 2.92 0.11 -0.34", "O 154 (Ga2Zn) 3.09 -0.44 -0.22", "O 122 (GaZn2) 3.12 -0.35 -0.16", "O 91 (GaZn3) 3.15 0.36 -0.18", "Zn 60 (4 O) 3.22 -0.06 -0.07", "O 103 (GaZn2) 3.33 -0.45 -0.07", "O 76 (Ga2Zn) 3.35 -0.22 -0.09", "Zn 63 (4 O) 3.58 -0.15 -0.04", "Zn 39 (4 O) 3.61 -0.05 -0.04", "O 144 (GaZn2) 3.66 -0.77 -0.18", "O 141 (Ga3) 3.66 0.28 -0.09", "Zn 48 (4 O) 3.69 0.07 -0.09", "O 140 (Zn4) 3.75 -0.17 -0.03", "Zn 36 (4 O) 3.76 0.26 0.17", "Zn 38 (4 O) 3.84 -0.16 -0.05"]}, "initial-state_shifts_in_r²SCAN_of_the_cell's_89_O": {"mean_change_from_the_perfect_film_of_the_12_within_4_Å_eV": -0.14, "greatest_eV": {"here": 0.97, "at_the_same_sites_in_the_perfect_film": 0.95}, "number_over_+0.8_eV": {"here": 2, "at_the_same_sites_in_the_perfect_film": 2}}, "mean_seconds_for_one_hole_on_16_vCPUs,_with_the_last_two_starting_from_r²SCAN's_orbitals": {"the start in PBEsol": 234, "r²SCAN": 287, "LAK": 321, "HSE06": 2479}, "run_times": ["r²SCAN ground state, with core levels and field gradients, in VASP, 2 runs (161 to 162 atoms): 673 to 943 s each on 16 vCPUs (AMD EPYC, Intel Xeon).", "single points with a core hole in r²SCAN, then LAK, then HSE06, in VASP, 3 runs (161 atoms): 3,209 to 3,478 s each on 16 vCPUs (AMD EPYC).", "LAK ground state, with core levels and field gradients, in VASP (161 atoms): 415 s on 16 vCPUs (Intel Xeon).", "HSE06 ground state, with core levels and field gradients, in VASP (161 atoms): 3,977 s on 16 vCPUs (AMD EPYC)."]}